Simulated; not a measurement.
{"formula": "Sc2Ni3IrSn4", "space_group": "P-4m2", "property": "plasma frequency and Fermi velocity", "method": {"name": "r²SCAN", "program": "The DFT code and BoltzTraP2 26.3.1", "known_error": "In our tests on 28 metals, its plasma frequencies missed the measured ones by 13% in the median and were mostly too high, most of all in the magnets Fe and FeSn, at 1.7 and 2.6 times the measured."}, "notes": ["BoltzTraP2 interpolated the bands from 702 irreducible k-points. The sums over the Fermi surface are at 300 K, without spin–orbit coupling. The plasma frequency is Drude's, unscreened. All electrons are taken to have one mean free path λ, which isn't calculated. Correlations that make electrons heavier are left out.", "These are the figures of the magnetic order that is given, and can change much with that order.", "The remaining notes are on the crystal's structure and ground state.", "r²SCAN puts grey tin, the reference for Sn, about 0.1 eV per atom too far below white tin, the metal (against the real difference in Mehl et al., arXiv:2010.07168). So a metal's formation energy can be about 0.1 eV too high for each Sn atom, as our fit to measured intermetallics also finds, with a wide scatter. That changes its energy above the hull only where elemental Sn is a competing phase."], "caution": "The crystal's structure or ground state is in some doubt; see the notes after the results.", "structure": {"cell": {"a": 4.21, "c": 10.549}, "sites": [["Sc", "2g", 0, 0.5, 0.2342], ["Ni", "1a", 0, 0, 0], ["Ni", "2g", 0, 0.5, 0.6316], ["Ir", "1b", 0.5, 0.5, 0], ["Sn", "1c", 0.5, 0.5, 0.5], ["Sn", "1d", 0, 0, 0.5], ["Sn", "2g", 0, 0.5, 0.8585]], "relaxed_in": "r²SCAN", "starting_structure": "a guess, made by putting other elements into a known structure and scaling its cell"}, "values": {"plasma_frequency_eV": 4.15, "rms_fermi_velocity_1e5_m_per_s": 4.93, "resistivity_times_mean_free_path_1e-16_ohm_m2": 14.8, "lowest_plasma_frequency_eV": 4.07, "highest_plasma_frequency_eV": 4.19, "resistivity_times_mean_free_path_along_best_axis_1e-16_ohm_m2": 14.2, "resistivity_times_mean_free_path_along_worst_axis_1e-16_ohm_m2": 16.3, "spin_polarisation_of_current_percent": -2}, "ground_state": {"method": "r²SCAN", "program": "dft", "energy_above_hull_meV_per_atom": 221, "magnetic_order": "ferromagnetic", "kind_of_order_is_decided_in_this_method": false}, "notes_on_the_results": {"notes": ["The plasma frequency is 4.19 eV in the ab plane and 4.07 along c, with a root mean square of 4.15.", "The resistivity times λ is 14.2 × 10⁻¹⁶ Ω m² in the ab plane and 16.3 along c, with a harmonic mean of 14.8.", "The mean plasma frequency is 2.90 eV for the majority spin and 2.97 eV for the minority spin, which add in squares. In these sums the two spins have 0.28 and 0.23 states per eV and atom, with root-mean-square velocities of 4.61 and 5.29 × 10⁵ m/s. With one relaxation time, the current's spin polarisation is 2%, in favour of the minority spin.", "The remaining notes are on the crystal's structure and ground state.", "The magnetic order is undecided, since the lowest states are too close to rank with confidence. DFT often gives a metal weak moments that the real one lacks, so this one's may not be real."]}, "run_times": {"this_property": ["r²SCAN single point with band energies, 8 runs (10 atoms, 576 k-points, spin-polarised): from 29 s (bands at 126 k-points) to 86 s (bands at 320 k-points) on 16 vCPUs (AMD EPYC), summing to 7.3 min.", "BoltzTraP2, band interpolation and Boltzmann transport, 4 runs (10 atoms, 13 bands): from 5 s (50 irreducible k-points) to 11 s (702 irreducible k-points) on 4 vCPUs (AMD EPYC), summing to 26 s.", "Together these used 2.0 vCPU-hours."]}}